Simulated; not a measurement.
{"formula": "CuI", "space_group": "P-3m1", "property": "one free layer's structure and bands, and the energy to peel it off the crystal", "method": {"name": "r²SCAN+rVV10, with HSE06 for the gap that is marked so", "program": "dft", "known_error": "In our tests its exfoliation energies lay within the wide scatter of measurements for three crystals and 35% under the one measurement for a fourth, the gaps of 11 monolayers were on average a fifth narrower than tunnelling spectra give on a substrate (which itself narrows them), and the ionisation energies of three dichalcogenides were within 0.15 eV of the usual values on a substrate, so that with the narrow gaps their affinities came out 0.4 to 0.6 eV too large, while wide-gap BN's ionisation energy was 1.5 eV too small. Those tests were all without HSE06."}, "notes": ["The layer's other figures leave out spin–orbit coupling.", "The shortest contact between the crystal's layers is I–I.", "The layer was relaxed with about 14 Å of vacuum between its images, keeping its symmetry, and wasn't tested for distortions or unstable vibrations. Its cell is converged to about 0.3% by its stress, with any steps made between relaxations in fixed cells.", "The space group and the ground state are the bulk crystal's, as are the sizes of the errors in the later notes, though their warnings about the method hold for the layer too.", "The remaining notes are on the crystal's structure and ground state.", "r²SCAN binds monovalent Cu in halides too weakly against divalent Cu and the metal, by 0.3 to 0.5 eV for each Cu atom in our tests against measurement. So it makes the real CuCl, CuBr and CuI unstable, and halides with less Cu too stable.", "r²SCAN+rVV10 puts Cu's and Ag's filled d levels too high, so such a compound's gap is typically 1 to 2 eV too narrow, and can close.", "With spin–orbit coupling a gap in r²SCAN+rVV10 is usually too narrow, so it needn't be nearer the real one than the gap without."], "caution": "Some of these results are doubtful; see the notes after them.", "values": {"exfoliation_energy_meV_per_Å2": 16.3, "exfoliation_energy_meV_per_atom": 59, "layer_band_gap_eV": 2.58, "layer_gap_is_direct": true, "layer_valence_top_at": "Γ", "layer_conduction_bottom_at": "Γ", "layer_band_gap_hse06_eV": 3.38, "layer_band_gap_with_spin_orbit_eV": 2.35, "layer_ionisation_energy_eV": 4.92, "layer_electron_affinity_eV": 2.34, "layer_magnetic_order": "none", "layer_thickness_between_outermost_nuclei_Å": 3.81, "layer_strain_when_freed_percent": 0.0, "layer_spacing_in_the_crystal_Å": 7.21, "shortest_contact_between_layers_Å": 4.14}, "structure": {"free_layer": {"layer_group_in_its_standard_setting": "p-3m1", "cell": {"a": 4.095, "b": 4.095, "gamma": 120.0}, "columns": ["element", "x", "y", "height_Å"], "atoms": [["Cu", 0.3333, 0.6667, -0.668], ["Cu", 0.6667, 0.3333, 0.668], ["I", 0.6667, 0.3333, -1.907], ["I", 0.3333, 0.6667, 1.907]], "relaxed_in": "r²SCAN+rVV10"}, "bulk_crystal": {"cell": {"a": 4.095, "c": 7.211}, "sites": [["Cu", "2d", "1/3", "2/3", 0.0927], ["I", "2d", "1/3", "2/3", 0.7356]], "relaxed_in": "r²SCAN+rVV10", "starting_structure": "a calculated one from the Open Quantum Materials Database"}}, "ground_state": {"method": "r²SCAN+rVV10", "program": "dft", "energy_above_hull_meV_per_atom": 13, "magnetic_order": "none"}, "notes_on_the_results": {"notes": ["Where the edges lie is less sure than the gap, since other valleys may come close.", "In HSE06, by the DFT code, at the same positions and without spin–orbit coupling, the layer's gap is 3.38 eV, direct or nearly so. The crystal's gap in HSE06 is 2.95 eV.", "In the DFT code's r²SCAN+rVV10, the layer's gap is 2.35 eV with spin–orbit coupling and 2.58 eV without."]}, "run_times": {"this_property": ["r²SCAN+rVV10 single point, 2 runs (4 atoms): 5 s (144 k-points) and 6 s (36 k-points, cell with vacuum) on 4 vCPUs (AMD EPYC).", "r²SCAN+rVV10 relaxation in a fixed cell, 2 runs (4 atoms, 36 k-points, cell with vacuum): 6 s (2 steps) and 7 s (4 steps) on 4 vCPUs (AMD EPYC).", "r²SCAN+rVV10 single point, 4 runs (4 atoms): from 5 s to 10 s (both of those: 144 k-points) on 4 vCPUs (AMD EPYC), summing to 27 s.", "r²SCAN+rVV10 single point with band energies, 4 runs (4 atoms, 36 k-points, cell with vacuum): from 8 s (bands at 18 k-points) to 14 s (bands at 59 k-points) on 4 vCPUs (AMD EPYC), summing to 44 s.", "HSE06 single point with band energies (4 atoms, 36 k-points, bands at 1 k-point, cell with vacuum): 10 s on 16 vCPUs (AMD EPYC).", "HSE06 single point with band energies (4 atoms, 144 k-points, bands at 1 k-point): 17 s on 16 vCPUs (AMD EPYC).", "r²SCAN+rVV10+SOC single point with band energies (4 atoms, 36 k-points, bands at 9 k-points, cell with vacuum): 12 s on 4 vCPUs (AMD EPYC).", "r²SCAN+rVV10+SOC single point with band energies (4 atoms, 36 k-points, with a search for the band edges over many further k-points, cell with vacuum): 7 s on 16 vCPUs (AMD EPYC).", "Together these used 16 vCPU-minutes."]}}